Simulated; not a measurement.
{"formula": "CuScSnSe3", "space_group": "Cmcm", "property": "electric field gradients and quadrupole couplings", "method": {"name": "r²SCAN", "program": "dft", "known_error": "In our tests on 74 crystals, 83 quadrupole couplings of various elements lay typically 10% from the measured ones, and within 25% four times in five, though small ones can be far off."}, "notes": ["The gradients are for atoms at rest. Vzz is the tensor's principal value of largest size. A coupling is the size of eQVzz/h, for the isotope's tabulated quadrupole moment Q (Stone, IAEA, INDC(NDS)-0833, 2021). A site's number counts its element's sites in the structure's order.", "Spin–orbit coupling is left out, which can move the gradients at and beside Sn. In our tests it moved some heavy elements' by next to nothing, and Bi's in Bi₂Se₃ by over half.", "The remaining notes are on the crystal's structure and ground state.", "r²SCAN puts Cu's and Ag's filled d levels too high, so such a compound's gap is typically 0.6 to 1.1 eV too narrow, and can close."], "caution": "Some of these results are doubtful; see the notes after them.", "values": {"sites": {"Cu": {"Vzz_1e21_V_per_m2": 1.01, "asymmetry": 0.14, "Vzz_axis": "along a", "isotope": "63Cu", "quadrupole_coupling_size_MHz": 5.35, "highest_NQR_line_MHz": 2.69}, "Sc": {"Vzz_1e21_V_per_m2": 0.84, "asymmetry": 0.98, "isotope": "45Sc", "quadrupole_coupling_size_MHz": 4.47, "highest_NQR_line_MHz": 0.859}, "Sn": {"Vzz_1e21_V_per_m2": -3.56, "asymmetry": 0.35}, "Se1": {"Vzz_1e21_V_per_m2": -9.76, "asymmetry": 0.29}, "Se2": {"Vzz_1e21_V_per_m2": 4.17, "asymmetry": 0.11}}}, "structure": {"cell": {"a": 3.914, "b": 13.302, "c": 10.116}, "sites": [["Cu", "4c", 0, 0.4699, 0.25], ["Sc", "4a", 0, 0, 0], ["Sn", "4c", 0, 0.7604, 0.25], ["Se", "4c", 0, 0.0805, 0.25], ["Se", "8f", 0, 0.3625, 0.0583]], "relaxed_in": "r²SCAN", "starting_structure": "a calculated one from the Open Quantum Materials Database"}, "ground_state": {"method": "r²SCAN", "program": "dft", "energy_above_hull_meV_per_atom": 50, "magnetic_order": "none"}, "notes_on_the_results": {"notes": ["By Löwdin's projections, Cu's d orbitals hold 9.77 electrons, and dxy + dx²−y² − (dxz + dyz)/2 − dz² is −0.01, with z along the axis of Vzz. These counts move charge from anions to cations, so they compare only between sites with like neighbours, and to about 0.03 electron. A positive imbalance makes Vzz more positive, but uneven p orbitals, which aren't counted, often outweigh it.", "Where the asymmetry is near 1, Vzz's sign and axis say little."]}, "run_times": {"this_property": ["r²SCAN single point with electric field gradients (12 atoms, 180 k-points): 42 s on 4 vCPUs (Intel Xeon).", "r²SCAN single point (12 atoms, 180 k-points): 54 s on 4 vCPUs (Intel Xeon).", "Together these used 6.4 vCPU-minutes."]}}